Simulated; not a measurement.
{"formula": "SrSnSi3O9", "space_group": "P-6c2", "property": "point defect", "of": {"defect": "Al on Si's site"}, "method": {"name": "r²SCAN supercell at one k-point, searched from several starting structures in PBEsol, relaxed in VASP, given its energies by single points in our DFT code, corrected for its size, and set against HSE06's band edges", "program": "VASP 6.6.1 for the supercells' structures, with our DFT code for their energies, our DFT code for the band edges and the permittivity, and pydefect 0.10.1 for the correction", "known_error": "Twenty-four acceptors' levels were 0.26 eV from measured ones on average, and mostly too deep, and localised holes were up to 0.8 eV too deep; formation energies were 0.5 eV off for Schottky and Frenkel pairs, nearly all in halides, and a like calculation of neutral oxygen vacancies was 0.8 eV off. All those tests but the oxygen vacancies' had VASP's energies for the supercells, and not our DFT code's. The cells weren't relaxed again in our DFT code, which would usually change the energies only slightly. A capture's relaxation and emission peak are more sensitive to that."}, "notes": ["Charges from +1 to −1 were calculated, in a supercell of 84 atoms whose images lie 9.9 Å apart. There, at one mean-value k-point, away from Γ, VASP relaxed nine defect structures with PBEsol, and then, with r²SCAN, the best at each charge that the defect held. A relaxation stops, often at its first step in the second functional, once it is predicted to gain under 4 meV more in the first or 8 meV in the second, and that gain is counted. One that runs out of steps may have up to 50 meV left. The size correction (after Kumagai and Oba) uses a static permittivity of 7.2 to 7.6 by axis.", "The remaining notes are on the crystal's structure and ground state.", "The gap in r²SCAN is typically 20 to 30% too narrow, by our tests."], "caution": "Some of these results are doubtful; see the notes after them.", "structure": {"cell": {"a": 6.614, "c": 9.902}, "sites": [["Sr", "2a", 0, 0, 0], ["Sn", "2c", "1/3", "2/3", 0], ["Si", "6k", 0.4379, 0.0497, 0.25], ["O", "6k", 0.4157, 0.2852, 0.25], ["O", "12l", 0.0873, 0.3969, 0.1135]], "relaxed_in": "r²SCAN", "starting_structure": "a guess, made by putting other elements into another crystal's structure, and relaxing or resizing it with learned potentials"}, "values": {"host_band_gap_eV": 5.73, "stable_charges": [0, -1], "further_charges_may_be_stable": true, "transition_levels": [{"charges": "0/-1", "above_valence_band_eV": 1.95, "below_conduction_band_eV": 3.78, "kind": "hole localised at the defect"}], "formation_energy_with_fermi_level_at_valence_band_top_eV": {"0": 2.02, "-1": 3.97}, "formation_energy_with_fermi_level_in_mid_gap_eV": 1.11, "growth_for_these_energies": {"favours_the_defect": "most", "chemical_potentials_from_elements_at_0_K_eV": {"Al": -6.8, "Si": -6.93}, "in_equilibrium_with": ["O₂ gas at 1000 K and 1 bar", "solid SnO₂ from the Materials Project", "solid SrSiO₃ from the Materials Project", "solid SrAl₂Si₂O₈ from the Materials Project"]}, "unpaired_electrons": {"0": 1, "-1": 0}, "capture_of_a_carrier": {"charge_before": 0, "captures": "electron", "zero_phonon_line_eV": 3.78, "relaxation_energy_eV": 1.35, "mean_phonon_energy_meV": 64, "huang_rhys_factor": 21.2, "classical_barrier_to_nonradiative_capture_eV": 1.09, "emission_peak_if_radiative_eV": 2.43, "emission_width_at_300_K_eV": 0.75}}, "ground_state": {"method": "r²SCAN", "program": "our DFT code", "energy_above_hull_meV_per_atom": 0, "magnetic_order": "none"}, "notes_on_the_results": {"notes": ["Aligned by the mean electrostatic potential, HSE06's valence-band top lies 0.86 eV below r²SCAN's, and its conduction-band bottom 0.28 eV above r²SCAN's, whose gap is 4.59 eV with the supercell's settings. These values leave out spin–orbit coupling, which hardly changes the ground state's gap. Unless it is said below, a deep level stays put while those edges move, so its depth changes by that edge's shift.", "The formation energies and levels are from single points in our DFT code with r²SCAN, at the same k-point, on the structures that VASP relaxed: the perfect cell's and the defect's at charges of +1, 0 and −1, and also as the trapped hole distorts it. The elements' energies are our DFT code's too, as the chemical potentials are. The structures, the spins, the orbitals that decide which states count and the relaxation that follows a capture are VASP's. So are r²SCAN's own gap and band edges above, and the energy by which the perfect crystal traps a carrier, which therefore compares only roughly with the energies here.", "At the level (0/−1) the hole is localised on a single O (one with 1 Al, 1 Sn and 1 Sr neighbours). Its energy is taken from the orbital that it empties, in the distorted cell with that orbital filled, since r²SCAN would spread it out, and moves with the valence-band top from r²SCAN to HSE06. It isn't known whether the defect can turn positive, since no starting structure put a second hole into the first one's distortion.", "At a charge of −1, it has 4 O at 1.72 to 1.74 Å, where Si had 4 O at 1.62 Å. At a charge of 0 the defect has the localised hole. 83% of its orbital is on one O. The O's bond to Al, of 1.72 Å, lengthens by 0.08 Å, its bond to Sn, of 1.97 Å, lengthens by 0.14 Å, and its bond to Sr, of 2.48 Å, lengthens by 0.25 Å.", "At a charge of 0 the defect can capture an electron from the conduction-band bottom, which frees 3.78 eV. The atoms then move, by 3.1 amu^½ Å in mass-weighted distance, and give 1.35 eV to phonons, so the emission peaks at 2.43 eV. Of that relaxation, 0.44 eV is the correction for the cell's size, mostly for the ions' polarisation beyond it. The motion and its forces are only those within the cell. By the forces that set off that motion, the phonons' mean energy is 64 meV, and so the Huang–Rhys factor is 21. That makes the band 0.69 eV wide at half its height in the cold, and 0.75 eV at 300 K. The two states' parabolas cross 1.1 eV up, which is the classical barrier to capture without light. Any error in HSE06's gap passes into these energies. Stiff modes rule the phonons' mean energy, so the Huang–Rhys factor is a lower bound. The electron is taken from its band's edge, though by this method it first traps itself in this crystal, by 0.42 eV, which would lower the zero-phonon line by as much. In our tests in GaN, this method's emission peaks were 0.15 to 0.9 eV too low.", "By this method a hole also traps itself in the perfect crystal, by 0.76 eV, so no more than the rest of its depth binds it to the defect.", "With the Fermi level at the valence-band top, the formation energy is 3.25 eV at a charge of +1. By these runs that charge is never stable, and in a larger cell the defect may not keep it.", "O₂ is taken as no richer than at 1000 K and 1 bar, and all else is at 0 K. With the Fermi level less than 1.76 eV below the conduction-band bottom its energy is below zero, so it would form until it had pushed the Fermi level back.", "Only the nearest neighbours are listed, so longer bonds may be left out. HSE06 often makes so wide a gap too narrow, by a few tenths of an eV or, in the widest, by over 2 eV, so levels may lie further from one edge or both than is given, and one just inside the true gap may be missed. The edges' error also passes into the formation energies of charged states, and of those with a shallow or localised carrier."]}, "run_times": {"this_property": ["Our DFT code, r²SCAN single point (28 atoms, 48 k-points): 28 s on 4 vCPUs (Intel Xeon).", "Our DFT code, HSE06 single point with band energies (28 atoms, 18 k-points, bands at 1 k-point): 35 s on 16 vCPUs (AMD EPYC).", "Our DFT code, r²SCAN single point with band energies (28 atoms, 75 k-points, bands at 4 k-points): 21 s on 4 vCPUs (Intel Xeon).", "Our DFT code, r²SCAN DFPT Γ-point phonons, permittivity and Born charges with their ground state (28 atoms, 48 k-points, further k-points of its own for the field's response): 81 s on 16 vCPUs (AMD EPYC).", "pydefect, finite-size charge corrections, 16 runs: 2 to 5 s each on 4 vCPUs (AMD EPYC), summing to 51 s.", "Our DFT code, r²SCAN single point, 5 runs (84 atoms, 1 k-point): from 71 s to 2.4 min (spin-polarised) on 4 vCPUs (Intel Xeon), summing to 7.7 min.", "Our DFT code, r²SCAN single point with band energies (28 atoms, 75 k-points, bands at 13 k-points): 74 s on 4 vCPUs (Intel Xeon).", "Its runs, timed or not, include those on the perfect crystal, and any on an element, but not those behind its hull of competing phases."]}}